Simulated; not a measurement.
{"formula": "C11H11F3O4", "space_group": "C2", "property": "relaxed structure and formation energy", "method": {"name": "r²SCAN+rVV10", "program": "dft", "known_error": "On molecular and organic crystals with hydrogen in our tests, none with a Hubbard U, it put 14 formation energies 0.1 eV per atom below their measured enthalpies, and made volumes 5% too small, on average. Its competing phases and elements may have used any of our builds. Put on one zero, their energies agreed within 0.13 meV per atom in nine of ten, but about one magnetic run in fifty ended in another state."}, "notes": ["The hull is built from a list of measured and predicted phases of these elements, in the same method. Most of those were relaxed by a learned potential and then loosely by DFT, which in a few left the potential's cell as it was.", "The formation energy leaves out zero-point energy, which matters with so much hydrogen.", "The cohesive energy is relative to free atoms, and not to free molecules.", "An organic compound can lie far above the hull and still keep, since its bonds change only over high barriers.", "The groups are judged by their atoms' distances, and leave out bonds to metals.", "A label such as C1 counts that element's sites, in the structure's order.", "The formation energy is relative to graphite, H₂ molecules, O₂ molecules and F₂ molecules.", "Our list of phases has no other structure of this formula, so none was compared.", "In a crystal of molecules, the gap in r²SCAN+rVV10 was typically 35 to 45% narrower than by G₀W₀ in our tests."], "structure": {"cell": {"a": 13.151, "b": 4.75, "c": 16.198, "beta": 98.05}, "sites": [["C", "4c", 0.0359, 0, 0.3907], ["C", "4c", 0.054, 0.8067, 0.3305], ["C", "4c", 0.1163, 0.2333, 0.8325], ["C", "4c", 0.1174, 0.1668, 0.4244], ["C", "4c", 0.1409, 0.7443, 0.1471], ["C", "4c", 0.1485, 0.7718, 0.3029], ["C", "4c", 0.1603, 0.5827, 0.2304], ["C", "4c", 0.1999, 0.0117, 0.844], ["C", "4c", 0.207, 0.5814, 0.0928], ["C", "4c", 0.2132, 0.138, 0.3986], ["C", "4c", 0.2292, 0.9419, 0.339], ["H", "4c", 0.0077, 0.5785, 0.1033], ["H", "4c", 0.0391, 0.0194, 0.5897], ["H", "4c", 0.0216, 0.0922, 0.906], ["H", "4c", 0.0614, 0.1769, 0.7779], ["H", "4c", 0.1071, 0.4037, 0.2287], ["H", "4c", 0.1264, 0.3386, 0.007], ["H", "4c", 0.1484, 0.4383, 0.8204], ["H", "4c", 0.1668, 0.8116, 0.8606], ["H", "4c", 0.1704, 0.9583, 0.1562], ["H", "4c", 0.1952, 0.4238, 0.6796], ["H", "4c", 0.2263, 0.7071, 0.0406], ["O", "4c", 0.0369, 0.7683, 0.1131], ["O", "4c", 0.0647, 0.2616, 0.9042], ["O", "4c", 0.1578, 0.3258, 0.0651], ["O", "4c", 0.2369, -0.0199, 0.7648], ["F", "4c", 0.0259, 0.6452, 0.7033], ["F", "4c", 0.1054, 0.3564, 0.4833], ["F", "4c", 0.2103, 0.8062, 0.5678]], "relaxed_in": "r²SCAN+rVV10", "before_relaxation": {"source": "a measured one from the Crystallography Open Database", "space_group": "C2", "cell": {"a": 13.248, "b": 4.991, "c": 16.312, "beta": 100.18}, "sites": [["C", "4c", 0.0407, 0, 0.3868], ["C", "4c", 0.0606, 0.8184, 0.3275], ["C", "4c", 0.1101, 0.236, 0.8377], ["C", "4c", 0.1193, 0.169, 0.4206], ["C", "4c", 0.1443, 0.7377, 0.1449], ["C", "4c", 0.1541, 0.7985, 0.3004], ["C", "4c", 0.169, 0.6089, 0.2319], ["C", "4c", 0.1932, 0.0265, 0.8392], ["C", "4c", 0.2109, 0.5736, 0.0954], ["C", "4c", 0.2142, 0.155, 0.3957], ["C", "4c", 0.2319, 0.9724, 0.3369], ["H", "4c", 0.0174, 0.591, 0.0987], ["H", "4c", 0.0244, 0.0079, 0.5966], ["H", "4c", 0.0308, 0.093, 0.9088], ["H", "4c", 0.0562, 0.2067, 0.7881], ["H", "4c", 0.1261, 0.445, 0.2338], ["H", "4c", 0.134, 0.325, 0.0205], ["H", "4c", 0.1398, 0.4159, 0.8327], ["H", "4c", 0.1645, 0.8453, 0.8477], ["H", "4c", 0.1699, 0.9266, 0.1489], ["H", "4c", 0.2026, 0.4642, 0.6791], ["H", "4c", 0.2264, 0.6738, 0.046], ["O", "4c", 0.0384, 0.7402, 0.1093], ["O", "4c", 0.0644, 0.2277, 0.9111], ["O", "4c", 0.1645, 0.3204, 0.0728], ["O", "4c", 0.2249, 0.0363, 0.759], ["F", "4c", 0.0166, 0.6504, 0.7059], ["F", "4c", 0.1054, 0.348, 0.4791], ["F", "4c", 0.2109, 0.8232, 0.5692]]}}, "values": {"formation_energy_eV_per_atom": -0.515, "energy_above_hull_meV_per_atom": 300, "cohesive_energy_eV_per_atom": 4.81, "band_gap_eV": 4.08, "gap_is_direct": true, "least_direct_gap_eV": 4.08, "density_g_per_cm3": 1.75, "volume_Å3_per_atom": 8.64, "magnetic_order": "none", "covalent_groups_of_non_metals_per_formula_unit": {"C11H11F3O4": 1}, "dimensions_of_bonding": 0, "is_polar": true, "nearest_neighbours_Å": {"H–O": 0.98, "C–H": 1.08, "C–F": 1.34, "C–C": 1.38, "C–O": 1.41}, "neighbours": {"C1 and C11": "1 H at 1.08 Å and 2 C at 1.38 to 1.40 Å (C–C–C 117 to 120°)", "C2, C4 and C10": "1 F at 1.34 to 1.35 Å and 2 C at 1.38 to 1.39 Å", "C3": "2 H at 1.09 Å (108° apart), 1 O at 1.43 Å and 1 C at 1.51 Å (O–C–C 113°)", "C5, C7, C8 and C9": "1 H at 1.09 to 1.10 Å, 1 O at 1.41 to 1.44 Å and 2 C at 1.50 to 1.54 Å", "C6": "3 C (1 at 1.39, 1 at 1.40 and 1 at 1.50 Å)", "H1 and H6": "1 O at 0.98 Å, facing 1 O at 1.78 to 1.79 Å (O–H···O 164 to 169°)", "H2, H4, H5, H7, H8, H9, H10 and H11": "1 C at 1.08 to 1.10 Å", "H3": "1 O at 0.99 Å, facing 1 O at 1.73 Å (O–H···O 164°)", "O1, O2 and O3": "1 H at 0.98 to 0.99 Å and 1 C at 1.41 to 1.43 Å", "O4": "2 C at 1.43 and 1.44 Å (111° apart)", "F1, F2 and F3": "1 C at 1.34 to 1.35 Å"}, "lowest_mixture_of_other_formulas": [{"formula": "(H3O)F", "space_group": "Pnma", "share_of_atoms": 0.517, "formation_energy_eV_per_atom": -1.363, "structure_is_from": "the Materials Project"}, {"formula": "C", "share_of_atoms": 0.379}, {"formula": "H2O", "space_group": "R-3", "share_of_atoms": 0.103, "formation_energy_eV_per_atom": -1.067, "structure_is_from": "the Materials Project"}], "energy_above_that_mixture_meV_per_atom": 300}, "measured": ["Measured at 143 K: a = 13.248 Å, b = 4.991 Å, c = 16.312 Å and β = 100.18° (Bats et al., Acta Crystallographica C, 2014; COD 2019457). The relaxed volume is 5.6% smaller. In the measured cell, the relaxed fractional coordinates put the farthest atom 0.31 Å from its measured place."], "notes_on_the_results": {"notes": ["DFT reaches this structure both by itself and after a learned potential has taken the relaxation's first steps. No distortion of lower symmetry was looked for, except any that an order of spins or orbitals brings, so the crystal may be unstable against one.", "Its volume ends 6% smaller than in the measured structure from which it began. The calculation leaves out thermal and zero-point expansion.", "The strongest bonds, judged by their lengths, form separate C₁₁H₁₁O₄F₃ groups, and the shortest contact between those is H–O at 1.73 Å. Between atoms other than H it is O–O at 2.69 Å.", "No moments survive from a start with parallel spins.", "The band gap is direct, at the zone-boundary point k = (0.5, 0.5, 0). The valence bands are as high at a point near k = (0.17, 0.53, 0), to within 0.01 eV. Here k is in the reciprocal axes of the conventional cell."]}, "run_times": {"relaxation_and_ground_state": ["The learned potential PET-MAD, first guess at the structure, which DFT may not use (58 atoms): 39 s on 4 vCPUs (AMD EPYC).", "r²SCAN+rVV10 single point, 2 runs (58 atoms, 25 k-points, spin-polarised): 14 to 22 s each on 16 vCPUs (AMD EPYC).", "r²SCAN+rVV10 relaxation, 4 runs (58 atoms): from 21 s (12 k-points, 11 steps) to 51 s (25 k-points, 17 steps) on 16 vCPUs, summing to 2.1 min.", "r²SCAN+rVV10 single point with band energies, 3 runs (58 atoms, 25 k-points): from 15 s (bands at 15 k-points) to 26 s (bands at 63 k-points) on 16 vCPUs (AMD EPYC), summing to 64 s.", "Together these used 63 vCPU-minutes."]}}